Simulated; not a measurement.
{"formula": "Ca(SH)Br", "space_group": "P6_3mc", "property": "electric field gradients and quadrupole couplings", "method": {"name": "r²SCAN+rVV10", "program": "dft", "known_error": "In our tests on 74 crystals, 83 quadrupole couplings of various elements lay typically 10% from the measured ones, and within 25% four times in five, though small ones can be far off."}, "notes": ["The gradients are for atoms at rest. Vzz is the tensor's principal value of largest size. A coupling is the size of eQVzz/h, for the isotope's tabulated quadrupole moment Q (Stone, IAEA, INDC(NDS)-0833, 2021).", "Our tests had no ²H.", "The remaining notes are on the crystal's structure and ground state.", "The gap in r²SCAN+rVV10 is typically 20 to 30% too narrow, by our tests."], "values": {"sites": {"Ca": {"Vzz_1e21_V_per_m2": 1.31, "asymmetry": 0.0, "isotope": "43Ca", "quadrupole_coupling_size_MHz": 1.29, "highest_NQR_line_MHz": 0.276}, "H": {"Vzz_1e21_V_per_m2": 2.25, "asymmetry": 0.0, "isotope": "2H", "quadrupole_coupling_size_MHz": 0.156, "highest_NQR_line_MHz": 0.117}, "S": {"Vzz_1e21_V_per_m2": 16.4, "asymmetry": 0.0, "isotope": "33S", "quadrupole_coupling_size_MHz": 27.6, "highest_NQR_line_MHz": 13.8}, "Br": {"Vzz_1e21_V_per_m2": -4.32, "asymmetry": 0.0, "Vzz_axis": "along c", "isotope": "79Br", "quadrupole_coupling_size_MHz": 32.2, "highest_NQR_line_MHz": 16.1}}}, "structure": {"cell": {"a": 4.305, "c": 12.145}, "sites": [["Ca", "2b", "1/3", "2/3", 0], ["H", "2a", 0, 0, 0.2123], ["S", "2a", 0, 0, 0.1019], ["Br", "2b", "1/3", "2/3", 0.365]], "relaxed_in": "r²SCAN+rVV10", "starting_structure": "a calculated one, made by putting other elements into a structure from the Materials Project or the Crystallography Open Database and relaxing it with the learned potential PET-OMat"}, "ground_state": {"method": "r²SCAN+rVV10", "program": "dft", "energy_above_hull_meV_per_atom": 29, "magnetic_order": "none"}, "notes_on_the_results": {"notes": ["By Löwdin's projections, Br's p orbital along the axis of Vzz holds 1.86 electrons, and the two across it 1.84 each on average. These counts move charge from anions to cations, so they compare only between sites with like neighbours, and to about 0.03 electron. In our tests an imbalance of under 0.2 electron followed the gradient poorly."]}, "run_times": {"this_property": ["r²SCAN+rVV10 single point with electric field gradients (8 atoms, 243 k-points): 16 s on 4 vCPUs (Intel Xeon).", "r²SCAN+rVV10 single point (8 atoms, 243 k-points): 15 s on 4 vCPUs (Intel Xeon).", "Together these used 2.1 vCPU-minutes."]}}